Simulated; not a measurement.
{"formula": "MgPt2RhO6", "space_group": "Cmmm", "property": "optical response and colour of a metal", "method": {"name": "r²SCAN", "program": "dft", "known_error": "In our tests on 21 metals, its reflectance near 633 nm missed the measured one by 4 percentage points in the median, but by 19 to 28 in copper, TiN and AuAl₂, and in an earlier test by 38 in VN."}, "notes": ["The spectrum is that of independent particles, without local fields or spin–orbit coupling. The free electrons' damping isn't calculated, but taken as 0.1 eV. The transitions between bands are smeared by 0.1 eV, and their lifetimes, which would smooth peaks and dips, are left out.", "A reflectance is a flat surface's at normal incidence, and the colour is that of its mirror reflection in daylight. They and ε are means over polarisations. The film is free-standing and has that mean ε, and the sunlight is AM1.5G. The sphere is far smaller than the wavelength, and a value for a range is a mean over photon energy.", "The lowest plasmon is taken as the first energy at which ε₁ rises through zero with an ε₂ under 2, or under 5 if that zero is sharp. The strongest peak of energy loss can lie far higher.", "The remaining notes are on the crystal's structure and ground state.", "Without a U, r²SCAN can turn an insulating oxide or halide with moments into a metal.", "r²SCAN can give a metal moments that are too large, or that the real one lacks, and can choose the wrong order."], "caution": "Some of these results are doubtful; see the notes after them.", "structure": {"cell": {"a": 7.076, "b": 9.992, "c": 3.138}, "sites": [["Mg", "2a", 0, 0, 0], ["Pt", "4f", 0.25, 0.25, 0.5], ["Rh", "2b", 0.5, 0, 0], ["O", "4j", 0, 0.1477, 0.5], ["O", "8p", 0.2088, 0.3724, 0]], "relaxed_in": "r²SCAN", "starting_structure": "a calculated one from the Open Quantum Materials Database"}, "values": {"unscreened_plasma_energy_of_free_electrons_eV": 2.2, "least_unscreened_plasma_energy_over_polarisations_eV": 0.68, "polarisation_of_plasmon_and_onset": "along c", "lowest_plasmon_eV": 1.3, "interband_onset_eV": null, "width_of_clear_window_above_plasmon_eV": 0.06, "reflectance_percent": {"450 nm": 37, "550 nm": 29, "633 nm": 29, "650 nm": 28}, "permittivity_at_633_nm": {"ε1": 9.8, "ε2": 4.2}, "interband_ε2": {"0.5 eV": 2.1, "0.75 eV": 1.7, "1 eV": 2.1, "1.25 eV": 2.0, "1.5 eV": 2.8, "2 eV": 4.6, "3 eV": 8.0, "5 eV": 6.2}, "colour_CIELAB": {"L*": 62, "a*": 1, "b*": -8, "C*": 8}, "sunlight_absorbed_by_an_opaque_piece_percent": 66, "daylight_through_a_10_nm_film_percent": 52, "width_of_hyperbolic_range_eV": 0.94, "absorption_of_a_small_sphere_in_water_um2_per_um3": {"400 to 700 nm": 9.7, "700 to 1350 nm": 7.5}, "mean_interband_ε2_from_800_to_2500_nm": 2.0}, "ground_state": {"method": "r²SCAN", "program": "dft", "energy_above_hull_meV_per_atom": 64, "magnetic_order": "ferromagnetic", "kind_of_order_is_decided_in_this_method": false}, "notes_on_the_results": {"notes": ["The free electrons' plasma energy is 2.20 eV (1.0 along a, 0.7 along b and 3.6 along c). The plasmon is given for light polarised along c, where the crystal conducts best. With the transitions between bands, the lowest plasmon lies at 1.30 eV, where that polarisation's ε₁ rises through zero and ε₂, with the free electrons' part, is 1.3. By axis, the lowest plasmons are: none under 8 eV (a zero at 0.30 eV is too damped) along a, none under 8 eV (a zero at 0.17 eV is too damped) along b and 1.30 eV along c.", "Up to 8 eV, the mean ε₂ of the transitions between bands has local peaks of 10 at 2.7 eV and 6.4 at 5.1 eV. For light polarised along c, the ε₂ of the transitions between bands is already over 1 at 0.3 eV, the lowest energy that is looked at, so no onset is given. But it falls under 1 higher up. Counting only energies below 5 eV, it stays there longest from 0.89 eV, and that stretch ends at 1.36 eV. It stays under 1 from the plasmon up to 1.36 eV, which is a clear window of 0.06 eV, less than the transitions are smeared by.", "At 633 nm, depending on the polarisation, it reflects 30% along a, 34% along b and 24% along c, a contrast of 9 points by the unrounded values.", "Between 0.5 and 5 eV, a small sphere of it in water absorbs with its most prominent peak at 1.17 eV, where its cross-section for each volume is 29 μm² per μm³ and ε is −3.3 + 1.5i for the polarisation that absorbs most. By 5 eV that cross-section has risen further, to 36. The sphere's plasmon needs ε₁ near −3.5 and a small ε₂.", "From 0.3 eV, the lowest energy that is looked at, to 1.24 eV the crystal is hyperbolic: ε₁ is negative for one polarisation and positive for another, and in both larger in size than ε₂. The loss matters least at 0.74 eV, where ε is 8.8 + 1.4i along a, 12 + 2.7i along b and −24 + 4.7i along c. Its upper end is set by the negative ε₁, and just beyond it ε is −1.2 + 1.3i along c.", "These are the figures of the magnetic order that is given, and can change much with that order. The plasma energy and colour can be far off if the moments are false. Its free electrons move almost only along one direction. Such a metal often opens a gap by a Peierls distortion, which needs a larger cell or less symmetry than the relaxation allows.", "The remaining notes are on the crystal's structure and ground state.", "The magnetic order is undecided, since the lowest states are too close to rank with confidence."]}, "run_times": {"this_property": ["r²SCAN single point with independent-particle optics (10 atoms, 768 k-points, 192-point k-mesh for the optics, 102 bands, k·p interpolation between the k-points, spin-polarised): 57 s on 16 vCPUs (Intel Xeon)."]}}